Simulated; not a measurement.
{"formula": "Sc3Pt2Ga3", "space_group": "P-62m", "property": "plasma frequency and Fermi velocity", "method": {"name": "r²SCAN", "program": "The DFT code and BoltzTraP2 26.3.1", "known_error": "In our tests on 28 metals, its plasma frequencies missed the measured ones by 13% in the median and were mostly too high, most of all in the magnets Fe and FeSn, at 1.7 and 2.6 times the measured."}, "notes": ["BoltzTraP2 interpolated the bands from 154 irreducible k-points. The sums over the Fermi surface are at 300 K, without spin–orbit coupling. The plasma frequency is Drude's, unscreened. All electrons are taken to have one mean free path λ, which isn't calculated. Correlations that make electrons heavier are left out."], "values": {"plasma_frequency_eV": 4.17, "rms_fermi_velocity_1e5_m_per_s": 4.82, "resistivity_times_mean_free_path_1e-16_ohm_m2": 15.0, "lowest_plasma_frequency_eV": 2.8, "highest_plasma_frequency_eV": 6.05, "resistivity_times_mean_free_path_along_best_axis_1e-16_ohm_m2": 7.68, "resistivity_times_mean_free_path_along_worst_axis_1e-16_ohm_m2": 28.8}, "structure": {"cell": {"a": 7.074, "c": 3.359}, "sites": [["Sc", "3f", 0.4076, 0, 0], ["Pt", "2d", "1/3", "2/3", 0.5], ["Ga", "3g", 0.7689, 0, 0.5]], "relaxed_in": "r²SCAN", "starting_structure": "a calculated one from the Alexandria database"}, "ground_state": {"method": "r²SCAN", "program": "dft", "energy_above_hull_meV_per_atom": 92, "magnetic_order": "none"}, "notes_on_the_results": {"notes": ["The plasma frequency is 2.80 eV in the ab plane and 6.05 along c, with a root mean square of 4.17. On their own k-mesh, these sums have 0.52 states per eV and atom at the Fermi level.", "The resistivity times λ is 28.8 × 10⁻¹⁶ Ω m² in the ab plane and 7.68 along c, with a harmonic mean of 15.0."]}, "run_times": {"this_property": ["r²SCAN single point with band energies, 2 runs (8 atoms, 432 k-points): 20 s (bands at 64 k-points) and 29 s (bands at 154 k-points) on 4 vCPUs (AMD EPYC).", "r²SCAN single point with band energies (8 atoms, 432 k-points, bands at 320 k-points): 13 s on 16 vCPUs (AMD EPYC).", "BoltzTraP2, band interpolation and Boltzmann transport, 2 runs (8 atoms): 6 s (5 bands, 64 irreducible k-points) and 9 s (6 bands, 154 irreducible k-points) on 4 vCPUs (AMD EPYC).", "Together these used 7.7 vCPU-minutes."]}}